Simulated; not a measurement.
{"formula": "NaCaNpCl6", "space_group": "P-31c", "property": "Mössbauer parameters", "of": {"nucleus": "237Np"}, "method": {"name": "r²SCAN", "program": "dft", "known_error": "In our tests its isomer shifts missed 6 measured ones by 6 mm/s on average, of a range of 92."}, "notes": ["The parameters are for atoms at rest. They are calculated with harder PAW data than usual. Velocities are for the γ ray of 59.54 keV. They are calculated without the U, on the structure and in the magnetic order that r²SCAN+U gave. The coupling is eQVzz, for the ground level's tabulated quadrupole moment Q of +3886 mb (Stone, IAEA, INDC(NDS)-0833, 2021).", "The isomer shift is against NpAl₂, from the density at the nucleus by a straight line that is fitted to the measured shifts of 6 sites. So few sites, of which only one is in a metal, make the known error itself unsure. The one of Np(VI) was missed by 16 mm/s when it was left out of the fit. We haven't compared this nucleus's calculated couplings with measured ones.", "Spin–orbit coupling is left out, which can move the gradients at and beside Np. In our tests it moved some heavy elements' by next to nothing, and Bi's in Bi₂Se₃ by over half.", "The gradients are those of the magnetic state, whose order, uneven filling of the orbitals or slight distortion can give a site a gradient or an asymmetry that the structure's symmetry forbids.", "The remaining notes are on the crystal's structure and ground state.", "The ground state's moments on neptunium are the spins alone, without the orbital moments that spin–orbit coupling brings. The real moments on neptunium, and their order, may be quite different, or they may vanish.", "With spin–orbit coupling a gap in r²SCAN+U is usually too narrow, so it needn't be nearer the real one than the gap without.", "r²SCAN+U can choose the wrong magnetic order, or give one to a crystal that really has none."], "caution": "The crystal's structure or ground state is in some doubt; see the notes after the results.", "structure": {"cell": {"a": 7.092, "c": 12.013}, "sites": [["Na", "2b", 0, 0, 0], ["Ca", "2c", "1/3", "2/3", 0.25], ["Np", "2d", "2/3", "1/3", 0.25], ["Cl", "12i", -0.0032, 0.3422, 0.6282]], "relaxed_in": "r²SCAN+U (U = 1 eV on Np)", "starting_structure": "a calculated one from the Alexandria database"}, "values": {"sites": {"Np": {"isomer_shift_mm_per_s": 30, "quadrupole_coupling_mm_per_s": null}}}, "ground_state": {"method": "r²SCAN+U", "program": "dft", "energy_above_hull_meV_per_atom": 48, "magnetic_order": "ferromagnetic", "kind_of_order_is_decided_in_this_method": false}, "notes_on_the_results": {"notes": ["At Np the calculation gives a quadrupole coupling eQVzz of +34.78 mm/s, from Vzz = +17.8 along c and η = 0, with Vzz in 10²¹ V/m².", "No quadrupole coupling is given as a value, since the f shell may be partly filled, and this calculation can't be relied on for which of its orbitals are filled.", "No hyperfine field is given, since at Np it usually comes mostly from the 5f electrons' orbital moment, which needs spin–orbit coupling.", "The remaining notes are on the crystal's structure and ground state.", "The magnetic order is undecided, since the lowest states are too close to rank with confidence. The spins lie 7.1 Å or more apart and hardly couple, so they would be paramagnetic at all but the lowest temperatures.", "The electrons with a U may settle in several states, and this is the lowest that a search found in this cell."]}, "run_times": {"this_property": ["r²SCAN single point (18 atoms, 32 k-points, spin-polarised): 67 s on 4 vCPUs (Intel Xeon).", "r²SCAN single point (18 atoms, 75 k-points, spin-polarised): 19 s on 16 vCPUs (Intel Xeon).", "r²SCAN single point with electric field gradients (18 atoms, 75 k-points, spin-polarised, 800 eV cutoff): 61 s on 16 vCPUs (Intel Xeon).", "Together these used 26 vCPU-minutes."]}}